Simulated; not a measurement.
{"formula": "LiNbO2", "space_group": "R3m", "property": "point defect", "of": {"defect": "O vacancy", "site": ["O", "3a", 0, 0, 0.5889]}, "method": {"name": "DD-RSH-CAM supercell at one k-point, with the atoms held where r²SCAN left them after a search in PBEsol, and corrected for its size", "program": "VASP 6.6.1, with our DFT code for the band gap and the permittivities, and pydefect 0.10.1 for the correction", "known_error": "Seven anion vacancies' levels were 0.2 eV from measured ones on average."}, "notes": ["Charges from +2 to −2 were calculated, in a supercell of 80 atoms whose images lie 9.9 Å apart. There, at one mean-value k-point, away from Γ, VASP relaxed twelve defect structures with PBEsol, and then, with r²SCAN, the best at each charge that the defect held. A relaxation stops, often at its first step in the second functional, once it is predicted to gain under 4 meV more in the first or 8 meV in the second, and that gain is counted. One that runs out of steps may have up to 50 meV left. The size correction (after Kumagai and Oba) uses a static permittivity of 8.3 to 18.1 by axis. Of two sites it is on the one that is lowest at a charge of 0, by 0.07 eV in PBEsol. Its other charges were started only there, and on another site its levels may differ.", "VASP then ran DD-RSH-CAM on three of the defect's structures and on the perfect cell, with the atoms held. Those are the states that were stable in r²SCAN or might become so, and the hybrid hasn't tested any other charge. The valence-band top is the perfect cell's highest level, moved by r²SCAN's step from its k-point to the true top, and the gap of 2.6 eV is DD-RSH-CAM's by our DFT code. DD-RSH-CAM's share of exact exchange falls from 100% at short range to 12% at long range, which is the inverse of the crystal's electronic permittivity, and is half way between at 0.3 Å. Where a band edge is made of d levels whose shell isn't full, DD-RSH-CAM's gap can be far too wide: by 1 to 3 eV in the monoxides from MnO to NiO (Liu et al., 2020, J. Phys.: Condens. Matter 32, 015502). In our tests it is 0.7 eV too wide in TiO₂, whose shell is empty, and in LiCoO₂, whose cobalt has no moment, it is 6.5 eV where HSE06 gives 4.2.", "The remaining notes are on the crystal's structure and ground state.", "The gap in r²SCAN is typically 20 to 30% too narrow, by our tests."], "caution": "Some of these results are doubtful; see the notes after them.", "structure": {"cell": {"a": 2.896, "c": 15.904}, "sites": [["Li", "3a", 0, 0, 0], ["Nb", "3a", 0, 0, 0.1717], ["O", "3a", 0, 0, 0.4216], ["O", "3a", 0, 0, 0.5889]], "relaxed_in": "r²SCAN", "starting_structure": "a calculated one from the Alexandria database"}, "values": {"host_band_gap_eV": 2.64, "stable_charges": [0, -1, -2], "transition_levels": [{"charges": "0/-1", "above_valence_band_eV": 1.85, "below_conduction_band_eV": 0.78}, {"charges": "-1/-2", "above_valence_band_eV": 2.41, "below_conduction_band_eV": 0.23}]}, "ground_state": {"method": "r²SCAN", "program": "our DFT code", "energy_above_hull_meV_per_atom": 26, "magnetic_order": "none"}, "notes_on_the_results": {"notes": ["As the Fermi level rises through the gap, the defect's charge goes from 0 to −1, then −2. (0/−1) lies 1.85 eV above the valence-band top and 0.78 eV below the conduction-band bottom. (−1/−2) lies 2.41 eV above the valence-band top and 0.23 eV below the conduction-band bottom. No positive state was found to be stable in the gap.", "Counting from the valence-band top, the study from r²SCAN's energies, in HSE06's gap of 2.4 eV, has (0/−1) at 1.65 eV; (−1/−2) at 2.12 eV. That puts (0/−1) 0.80 eV and (−1/−2) 0.33 eV below HSE06's conduction-band bottom.", "At a charge of 0, its 3 nearest Li (at first 2.08 Å away) move about 0.1 Å outwards, and its 3 nearest Nb (at first 2.14 Å away) move by under 0.05 Å on average. At a charge of −1, with one unpaired electron and 70% of the atoms' spin on two Nb, its 3 nearest Li (at first 2.08 Å away) move about 0.1 Å outwards, and its 3 nearest Nb (at first 2.14 Å away) move by under 0.05 Å on average. At a charge of −2, its 3 nearest Li (at first 2.08 Å away) move about 0.05 Å outwards, and its 3 nearest Nb (at first 2.14 Å away) move about 0.05 Å inwards.", "That near the conduction-band bottom, and at so high a charge, (−1/−2) may not lie in the gap at all, given the error of the correction for the cell's size.", "In r²SCAN another spin lay about as low at a charge of −2. The hybrid wasn't run with that spin, so such a charge may be more stable than it seems here.", "The remaining notes are on the crystal's structure and ground state.", "The crystal lies 26 meV per atom above another structure of this formula, a measured one (COD 1008671) in space group P6_3/mmc."]}, "run_times": {"this_property": ["Our DFT code, r²SCAN DFPT permittivity and Born charges with their ground state (4 atoms, 400 k-points, further k-points of its own for the field's response): 17 s on 4 vCPUs (AMD EPYC).", "Our DFT code, RPA@r²SCAN dielectric matrix at one q-point with its ground state (4 atoms, 16 k-points, 346 empty bands, 150 eV screening cutoff): 3 s on 4 vCPUs (AMD EPYC).", "Our DFT code, DD-RSH-CAM single point (4 atoms, 256 k-points): 8 s on 16 vCPUs (AMD EPYC).", "Our DFT code, DD-RSH-CAM's screened stand-in single point with band energies (4 atoms, 256 k-points, bands at 2 k-points): 11 s on 16 vCPUs (AMD EPYC).", "Our DFT code, r²SCAN single point (4 atoms, 256 k-points): 6 s on 4 vCPUs (AMD EPYC).", "Our DFT code, HSE06 single point with band energies (4 atoms, 256 k-points, bands at 2 k-points): 16 s on 16 vCPUs (AMD EPYC).", "Our DFT code, r²SCAN single point with band energies (4 atoms, 500 k-points, bands at 4 k-points): 5 s on 4 vCPUs (AMD EPYC).", "Our DFT code, r²SCAN DFPT Γ-point phonons, permittivity and Born charges with their ground state (4 atoms, 400 k-points, further k-points of its own for the field's response): 21 s on 4 vCPUs (AMD EPYC).", "pydefect, finite-size charge corrections, 14 runs: 2 to 3 s each on 4 vCPUs (AMD EPYC), summing to 31 s.", "Its runs, timed or not, include those on the perfect crystal, and the semilocal search for the defect's structures."]}}